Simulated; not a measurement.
{"formula": "Sc4NbRh5", "space_group": "P4/mmm", "property": "electric field gradients and quadrupole couplings", "method": {"name": "r²SCAN", "program": "dft", "known_error": "In our tests on 74 crystals, 83 quadrupole couplings of various elements lay typically 10% from the measured ones, and within 25% four times in five, though small ones can be far off."}, "notes": ["The gradients are for atoms at rest. Vzz is the tensor's principal value of largest size. A coupling is the size of eQVzz/h, for the isotope's tabulated quadrupole moment Q (Stone, IAEA, INDC(NDS)-0833, 2021). A site's number counts its element's sites in the structure's order."], "values": {"sites": {"Sc1": {"Vzz_1e21_V_per_m2": -0.76, "asymmetry": 0.0, "isotope": "45Sc", "quadrupole_coupling_size_MHz": 4.06, "highest_NQR_line_MHz": 0.869}, "Sc2": {"Vzz_1e21_V_per_m2": -1.0, "asymmetry": 0.0, "isotope": "45Sc", "quadrupole_coupling_size_MHz": 5.31, "highest_NQR_line_MHz": 1.14}, "Nb": {"Vzz_1e21_V_per_m2": 1.11, "asymmetry": 0.0, "Vzz_axis": "along c", "isotope": "93Nb", "quadrupole_coupling_size_MHz": 8.6, "highest_NQR_line_MHz": 1.43}, "Rh1": {"Vzz_1e21_V_per_m2": 3.92, "asymmetry": 0.0}, "Rh2": {"Vzz_1e21_V_per_m2": 1.69, "asymmetry": 0.0}, "Rh3": {"Vzz_1e21_V_per_m2": 3.97, "asymmetry": 0.0}}}, "structure": {"cell": {"a": 3.151, "c": 16.497}, "sites": [["Sc", "2g", 0, 0, 0.2016], ["Sc", "2g", 0, 0, 0.4004], ["Nb", "1a", 0, 0, 0], ["Rh", "1d", 0.5, 0.5, 0.5], ["Rh", "2h", 0.5, 0.5, 0.1], ["Rh", "2h", 0.5, 0.5, 0.3002]], "relaxed_in": "r²SCAN", "starting_structure": "a calculated one from the Alexandria database"}, "ground_state": {"method": "r²SCAN", "program": "dft", "energy_above_hull_meV_per_atom": 51, "magnetic_order": "none"}, "notes_on_the_results": {"notes": ["By Löwdin's projections, Nb's d orbitals hold 4.15 electrons, and dxy + dx²−y² − (dxz + dyz)/2 − dz² is +0.09, with z along the axis of Vzz. These counts move charge from anions to cations, so they compare only between sites with like neighbours, and to about 0.03 electron. A positive imbalance makes Vzz more positive, but uneven p orbitals, which aren't counted, often outweigh it.", "At Sc1, Sc2, Rh1, Rh2 and Rh3, a coarser mesh of k-points may change the gradient by up to a quarter, or by 0.04 × 10²¹ V/m² where it is small."]}, "run_times": {"this_property": ["r²SCAN single point with electric field gradients (10 atoms, 2,400 k-points): 18 s on 16 vCPUs (AMD EPYC).", "r²SCAN single point with electric field gradients (10 atoms, 1,176 k-points): 29 s on 4 vCPUs (AMD EPYC).", "r²SCAN single point (10 atoms, 512 k-points): 25 s on 4 vCPUs (AMD EPYC).", "Together these used 8.4 vCPU-minutes."]}}